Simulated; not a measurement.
{"formula": "TlNdS2", "space_group": "R-3m", "property": "band gap under pressure", "method": {"name": "r²SCAN+rVV10, from cells of slightly less and more volume with the shape and atoms relaxed, at 0 K", "program": "our DFT code", "known_error": "In our tests of r²SCAN on nine mostly stiff crystals without moments, the gap's dE/d ln V was on average 1.0 eV from the measured one and its dE/dP 7 meV per GPa, though a soft crystal's error per GPa can be many times that; none of those tests used our PAW files with 4f in the core."}, "notes": ["With 4f held in the core, the band edges are those of the other electrons, and the real crystal may have a 4f level between them.", "The slopes leave out spin–orbit coupling, which can change them.", "The remaining notes are on the crystal's structure and ground state.", "Nd is calculated as trivalent, with its 4f electrons held in the core, so their moment and levels are left out. Its PAW file is pslibrary's, regenerated with an added f projector that was set by agreement with VASP.", "The gap in r²SCAN+rVV10 is typically 20 to 30% too narrow, by our tests.", "The ground state's values with spin–orbit coupling are our DFT code's without it, plus the changes that VASP finds in r²SCAN, since our DFT code can't add it with our PAW files that hold 4f electrons in the core."], "structure": {"cell": {"a": 4.145, "c": 22.288}, "sites": [["Tl", "3a", 0, 0, 0], ["Nd", "3b", 0, 0, 0.5], ["S", "6c", 0, 0, 0.2358]], "relaxed_in": "r²SCAN+rVV10", "starting_structure": "a calculated one from the Materials Project"}, "values": {"gap_slope_with_pressure_meV_per_GPa": -107, "gap_slope_with_log_volume_eV": 5.22, "least_direct_gap_slope_with_log_volume_eV": 4.79, "hydrostatic_bulk_modulus_GPa": 48.8}, "ground_state": {"method": "r²SCAN+rVV10", "program": "our DFT code", "energy_above_hull_meV_per_atom": 0, "band_gap_eV": 1.74, "band_gap_with_spin_orbit_eV": 1.73, "magnetic_order_without_4f_moments": "none"}, "notes_on_the_results": {"notes": ["With 2% less and more volume (steps of 0.02 in ln V), and the shape and atoms relaxed, the pressure changes by +1.02 and −0.93 GPa, which is a bulk modulus of 48.8 GPa. Each 1% of volume changes a by 0.32% and c by 0.36%.", "The r²SCAN+rVV10 gap changes by −107 meV when squeezed and by +102 meV when stretched, so dE/d ln V is 5.22 eV and dE/dP is −107.0 meV per GPa.", "The least direct gap changes by −100 meV when squeezed and by +92 meV when stretched, so its dE/d ln V is 4.79 eV and its dE/dP is −98.2 meV per GPa."]}, "run_times": {"this_property": ["Our DFT code, r²SCAN+rVV10 relaxation in a fixed cell, 5 runs (4 atoms, 392 k-points): from 9 s (1 step) to 18 s (3 steps) on 4 vCPUs (AMD EPYC), summing to 67 s.", "Our DFT code, r²SCAN+rVV10 single point with band energies, 3 runs (4 atoms, 100 k-points, bands at 39 k-points): 7 to 8 s each on 4 vCPUs (AMD EPYC), summing to 22 s.", "Together these used 5.9 vCPU-minutes."]}}